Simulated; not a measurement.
{"material": "amorphous SiO₂/largely crystalline HfO₂ with an oxide layer of 50% Bi and 50% Sc, at 3.6×10¹⁴ cations/cm²", "family": "thinner and thicker dipole layers between amorphous silica and largely crystalline hafnia", "design": {"dopant": "Sc", "codopant": "Bi", "share": 50, "cations": 4}, "added_cations_1e14_per_cm2": {"Bi": 1.81, "Sc": 1.81}, "method": "Learned potentials made this structure. NEP89 quenched the two films, and PET-MAD relaxed them, and then, with every mass set to 25 u, melted the middle of the stack at 5000 K, held it at 3200 K for 4.5 ps, cooled it to 1400 K in 9 ps and then to 100 K, and relaxed it. r²SCAN at 500 eV (PAW, Γ point, dipole correction) then relaxed it for up to 12 steps, towards 0.12 eV/Å. Atoms tagged 0 stayed where the potentials put them, and those tagged 2 moved as one body. The undoped stacks' and crystalline oxides' values were calculated beforehand in the DFT code, with the same PAW files. A threshold shift is the vacuum step of a blank, which is the same stack with a layer of HfO₂, less this stack's. The blank's layer has as many cations as this one. What HSE06 adds to the blank is taken from a blank with eight. No cell was tested for whether bonds still join the silica to the hafnia.", "check_against_measurements": "At this dose the method failed its check. With La, Al and Y, mean shifts from the blank were 0.165 V off, where predicting no shift gives 0.166, though the three came out in the measured order. From the stack with no layer, which wasn't the check's zero, they were 0.05 V off. The measured values were interpolated or scaled from other doses, and the other elements and quantities are unchecked at this one. No measured shift was compared for Bi. Measured with Sc alone, in other stacks: −0.05 V for a whole film of its oxide, with fixed charge taken out (Adachi et al., ECS Transactions 11(4), 157, 2007).", "limits": "There is no silicon channel, gate metal or fixed charge, and the layer was put at the interface by hand. The potentials have no explicit long-range electrostatics. PET-MAD's energies favour large dipoles more than r²SCAN's do, so it probably exaggerates differences between layers. The slab's free faces can set its gap. The melt's height is fixed by an assumed volume for each oxide, which the added thickness mostly repeats.", "note": "This is one small glass. Its step scatters from glass to glass by 0.6 to 1.2 V, depending on the layer, so only the mean of many is a prediction. A state's shares are as the DFT code divides it among the atoms, and another division would give other shares.", "zero_of_the_shifts": "The blank only adds HfO₂ to HfO₂, which should shift nothing, yet its vacuum step lies 0.21 ± 0.05 V from that of the stack with no layer, for an unknown cause. So the zero of these shifts is unsure by about that much, and those from the blank were mostly more negative than the measured ones.", "threshold_shift_of_all_cells_V": {"mean": -0.332, "standard_error": 0.062, "cells": 126, "mean_from_the_stack_with_no_layer": -0.119}, "r2SCAN": {"vacuum_step_hafnia_less_silica_eV": -0.847, "slab_gap_eV": 3.443, "highest_filled_state_shares": {"O": 0.95, "Si": 0.0, "Hf": 0.05, "Bi": 0.0, "Sc": 0.0}, "lowest_empty_state_shares": {"O": 0.44, "Si": 0.01, "Hf": 0.09, "Bi": 0.43, "Sc": 0.02}, "threshold_shift_V": -0.541, "largest_force_left_eV_per_angstrom": 0.103, "dopants": {"Bi": {"effective_coordination_number": 4.32, "oxygen_bond_angstrom": 2.263, "share_of_its_oxygens_on_Si": 0.4, "share_of_its_oxygens_on_Hf": 0.8}, "Sc": {"effective_coordination_number": 3.96, "oxygen_bond_angstrom": 2.013, "share_of_its_oxygens_on_Si": 0.67, "share_of_its_oxygens_on_Hf": 0.56}}, "Si_O_Si_bridges": 41, "oxygens_on_one_Si": 14, "O_O_bonds": 0}, "structure_from_the_learned_potentials": {"cell_angstrom": [10.5, 10.5, 28.0], "elements": "O O Si O Si O O O O O Si Si O O O O O O O Si O O Si O O O O O Si O O O O Si O Si O Si O O Si O O O Si O O O Si O Si Si Si Si Si O O O O O O O O O Si Si Si Si O Si O Si O O O Hf O O O O O O O Hf Hf O O O O O Hf Hf O O O O O O Hf Hf O O Hf O Hf O O Hf Hf O Hf Hf O O Hf O Hf O O Hf O O O O O O Hf O Hf O O Hf O O O Hf O Hf Hf O O Hf Hf O Bi O O O Sc Bi O Sc O O", "tags": "1110110010000111110001001100101010111010100110110100000000110000011111112122121211122221112122111121111112211221122212222121222211221112112221121111111111", "positions_angstrom": [[2.05, 1.659, 10.302], [10.23, 4.633, 9.576], [1.23, 0.707, 9.308], [2.556, 7.418, 8.762], [2.206, 1.839, 11.882], [4.938, 0.694, 14.37], [2.048, 0.667, 7.935], [3.734, 3.728, 6.001], [1.302, 9.654, 9.867], [0.396, 8.59, 7.717], [4.088, 7.032, 8.411], [5.14, 9.681, 6.882], [4.251, 5.845, 7.324], [4.45, 2.135, 16.486], [2.204, 1.543, 17.829], [7.497, 3.923, 12.421], [0.268, 7.249, 10.001], [0.854, 5.454, 11.801], [7.866, 5.01, 7.612], [4.957, 4.532, 6.686], [5.914, 10.472, 8.084], [8.383, 10.405, 8.724], [1.022, 4.642, 8.575], [4.654, 8.32, 7.622], [8.196, 1.163, 10.914], [6.886, 9.376, 10.527], [7.579, 8.41, 7.913], [7.849, 2.363, 8.352], [10.474, 1.764, 14.033], [9.134, 9.117, 5.84], [0.766, 1.544, 12.643], [1.551, 3.405, 7.663], [7.027, 4.399, 9.94], [1.189, 8.236, 9.065], [7.234, 10.268, 13.105], [10.224, 5.872, 10.67], [3.524, 5.828, 11.781], [7.139, 3.821, 8.432], [2.559, 3.429, 12.057], [9.204, 5.132, 5.469], [2.309, 4.862, 11.312], [6.347, 9.361, 5.807], [3.873, 10.435, 6.209], [2.253, 4.839, 9.669], [7.924, 10.163, 11.621], [7.524, 7.031, 5.726], [6.157, 6.1, 11.879], [10.294, 1.459, 9.21], [2.306, 0.413, 6.351], [3.233, 0.732, 12.388], [7.704, 5.474, 6.064], [7.001, 9.549, 8.907], [0.225, 5.644, 5.857], [2.143, 3.384, 6.121], [7.676, 8.526, 6.287], [5.615, 3.677, 7.902], [6.231, 4.824, 5.657], [2.024, 1.841, 5.618], [4.914, 6.832, 9.765], [1.018, 1.93, 15.288], [0.423, 7.21, 5.401], [0.58, 5.734, 7.45], [1.295, 9.807, 5.685], [1.266, 4.502, 5.292], [0.193, 8.676, 6.126], [4.777, 6.809, 11.376], [7.358, 5.088, 11.352], [8.683, 1.325, 9.34], [8.734, 5.985, 11.258], [5.324, 2.074, 15.086], [3.787, 8.895, 17.38], [3.281, 2.709, 17.575], [9.201, 6.892, 20.873], [4.375, 8.342, 15.013], [7.452, 9.645, 22.647], [5.704, 8.356, 22.267], [4.167, 0.407, 19.06], [2.206, 4.372, 20.683], [8.947, 0.097, 16.815], [3.955, 1.962, 22.706], [6.978, 3.214, 18.09], [1.441, 9.904, 16.592], [7.506, 5.586, 19.025], [9.208, 3.114, 22.271], [0.453, 0.528, 21.173], [5.709, 4.364, 20.686], [0.457, 1.962, 22.7], [2.106, 9.099, 13.924], [0.317, 0.116, 18.927], [7.236, 8.483, 15.522], [9.202, 8.357, 22.266], [8.738, 9.399, 18.56], [3.949, 9.646, 22.641], [7.453, 7.205, 22.694], [6.993, 1.949, 15.236], [9.462, 7.944, 17.439], [3.957, 5.794, 19.035], [7.373, 5.693, 14.789], [7.453, 5.773, 21.167], [7.615, 10.487, 15.125], [6.159, 0.02, 16.783], [5.565, 6.196, 16.875], [5.872, 1.379, 18.332], [10.16, 2.952, 17.438], [2.401, 9.912, 18.563], [3.95, 7.207, 22.693], [3.953, 4.402, 22.639], [5.716, 8.505, 16.982], [0.259, 1.006, 17.072], [0.449, 9.648, 22.638], [3.952, 5.776, 21.167], [8.756, 7.09, 15.84], [2.485, 4.058, 17.161], [7.457, 1.96, 22.708], [3.954, 0.528, 21.179], [0.455, 4.403, 22.634], [3.997, 9.666, 13.367], [5.707, 9.615, 20.688], [2.204, 6.895, 20.869], [5.708, 3.111, 22.274], [2.206, 1.643, 20.885], [9.286, 5.239, 16.623], [5.703, 6.889, 20.877], [7.006, 8.434, 18.416], [2.201, 9.618, 20.683], [9.206, 4.368, 20.684], [2.206, 3.114, 22.269], [5.706, 1.639, 20.892], [2.457, 8.341, 15.878], [9.578, 3.097, 14.206], [9.204, 1.643, 20.887], [7.455, 0.526, 21.18], [0.321, 5.417, 18.956], [2.031, 6.44, 16.255], [4.538, 8.235, 12.079], [2.202, 8.359, 22.262], [5.352, 3.598, 14.489], [5.712, 4.799, 18.538], [0.452, 5.778, 21.161], [7.458, 4.401, 22.642], [9.197, 9.618, 20.687], [9.08, 4.39, 18.492], [2.11, 6.1, 18.287], [0.454, 7.207, 22.689], [0.639, 4.19, 15.815], [9.637, 0.375, 14.298], [10.0, 7.763, 14.519], [4.423, 3.076, 18.68], [0.04, 9.205, 13.336], [5.281, 5.865, 14.771], [7.5, 0.56, 19.099], [7.647, 3.733, 14.275], [9.334, 9.385, 11.828], [1.764, 7.99, 18.435]]}, "structure_after_r2SCAN": {"cell_angstrom": [10.5, 10.5, 28.0], "elements": "O O Si O Si O O O O O Si Si O O O O O O O Si O O Si O O O O O Si O O O O Si O Si O Si O O Si O O O Si O O O Si O Si Si Si Si Si O O O O O O O O O Si Si Si Si O Si O Si O O O Hf O O O O O O O Hf Hf O O O O O Hf Hf O O O O O O Hf Hf O O Hf O Hf O O Hf Hf O Hf Hf O O Hf O Hf O O Hf O O O O O O Hf O Hf O O Hf O O O Hf O Hf Hf O O Hf Hf O Bi O O O Sc Bi O Sc O O", "tags": "1110110010000111110001001100101010111010100110110100000000110000011111112122121211122221112122111121111112211221122212222121222211221112112221121111111111", "positions_angstrom": [[2.064, 1.732, 10.211], [10.234, 4.627, 9.573], [1.23, 0.718, 9.299], [2.556, 7.418, 8.762], [2.289, 1.882, 11.782], [4.914, 0.853, 14.247], [2.048, 0.667, 7.935], [3.734, 3.728, 6.001], [1.308, 9.665, 9.868], [0.396, 8.59, 7.717], [4.088, 7.032, 8.411], [5.14, 9.681, 6.882], [4.251, 5.845, 7.324], [4.573, 2.248, 16.38], [2.337, 1.669, 17.712], [7.572, 3.944, 12.408], [0.287, 7.247, 10.008], [0.856, 5.427, 11.789], [7.866, 5.01, 7.612], [4.957, 4.532, 6.686], [5.914, 10.472, 8.084], [8.381, 10.408, 8.71], [1.022, 4.642, 8.575], [4.654, 8.32, 7.622], [8.183, 1.189, 10.889], [6.893, 9.383, 10.52], [7.579, 8.41, 7.913], [7.849, 2.363, 8.352], [10.564, 1.841, 13.917], [9.134, 9.117, 5.84], [0.849, 1.578, 12.531], [1.551, 3.405, 7.663], [7.035, 4.398, 9.935], [1.189, 8.236, 9.065], [7.234, 10.312, 13.06], [10.229, 5.87, 10.664], [3.501, 5.91, 11.759], [7.139, 3.821, 8.432], [2.649, 3.463, 12.008], [9.204, 5.132, 5.469], [2.331, 4.894, 11.29], [6.347, 9.361, 5.807], [3.873, 10.435, 6.209], [2.261, 4.862, 9.651], [7.935, 10.19, 11.592], [7.524, 7.031, 5.726], [6.152, 6.077, 11.864], [10.291, 1.45, 9.197], [2.306, 0.413, 6.351], [3.316, 0.75, 12.21], [7.704, 5.474, 6.064], [7.001, 9.549, 8.907], [0.225, 5.644, 5.857], [2.143, 3.384, 6.121], [7.676, 8.526, 6.287], [5.615, 3.677, 7.902], [6.231, 4.824, 5.657], [2.024, 1.841, 5.618], [4.942, 6.816, 9.738], [1.143, 2.023, 15.14], [0.423, 7.21, 5.401], [0.58, 5.734, 7.45], [1.295, 9.807, 5.685], [1.266, 4.502, 5.292], [0.193, 8.676, 6.126], [4.798, 6.825, 11.344], [7.378, 5.093, 11.338], [8.682, 1.328, 9.328], [8.736, 6.014, 11.23], [5.401, 2.196, 14.955], [3.972, 9.061, 17.243], [3.422, 2.826, 17.469], [9.363, 7.01, 20.704], [4.533, 8.438, 14.905], [7.613, 9.763, 22.477], [5.866, 8.474, 22.098], [4.32, 0.542, 18.897], [2.368, 4.49, 20.514], [9.102, 0.21, 16.69], [4.117, 2.08, 22.536], [7.106, 3.331, 17.883], [1.605, 10.05, 16.441], [7.67, 5.692, 18.856], [9.369, 3.232, 22.102], [0.615, 0.646, 21.003], [5.871, 4.482, 20.517], [0.619, 2.08, 22.531], [2.238, 9.192, 13.842], [0.47, 0.22, 18.781], [7.386, 8.586, 15.41], [9.364, 8.475, 22.096], [8.897, 9.501, 18.411], [4.11, 9.764, 22.472], [7.614, 7.323, 22.524], [7.064, 2.025, 15.084], [9.587, 8.043, 17.267], [4.122, 5.921, 18.873], [7.472, 5.833, 14.661], [7.615, 5.891, 20.997], [7.748, 10.584, 15.046], [6.302, 0.126, 16.644], [5.719, 6.332, 16.744], [6.027, 1.502, 18.182], [10.317, 3.079, 17.28], [2.573, 10.045, 18.406], [4.112, 7.325, 22.523], [4.115, 4.52, 22.469], [5.873, 8.599, 16.869], [0.412, 1.116, 16.94], [0.611, 9.766, 22.468], [4.113, 5.893, 20.997], [8.901, 7.2, 15.658], [2.617, 4.171, 17.044], [7.619, 2.078, 22.538], [4.116, 0.646, 21.01], [0.617, 4.521, 22.465], [4.107, 9.751, 13.266], [5.869, 9.733, 20.519], [2.366, 7.013, 20.7], [5.869, 3.228, 22.104], [2.368, 1.76, 20.715], [9.435, 5.339, 16.427], [5.865, 7.007, 20.707], [7.158, 8.551, 18.299], [2.362, 9.736, 20.514], [9.367, 4.485, 20.514], [2.368, 3.232, 22.1], [5.868, 1.757, 20.722], [2.609, 8.438, 15.799], [9.682, 3.178, 14.107], [9.366, 1.761, 20.718], [7.617, 0.644, 21.01], [0.468, 5.561, 18.786], [2.23, 6.508, 16.081], [4.609, 8.267, 12.013], [2.364, 8.477, 22.093], [5.455, 3.744, 14.423], [5.871, 4.909, 18.379], [0.614, 5.895, 20.992], [7.62, 4.519, 22.472], [9.359, 9.736, 20.517], [9.257, 4.53, 18.329], [2.284, 6.178, 18.12], [0.616, 7.325, 22.519], [0.795, 4.283, 15.647], [9.73, 0.456, 14.174], [10.16, 7.868, 14.36], [4.564, 3.202, 18.563], [0.186, 9.314, 13.191], [5.369, 6.008, 14.647], [7.658, 0.677, 18.936], [7.754, 3.848, 14.267], [9.354, 9.439, 11.777], [1.971, 8.092, 18.151]]}, "run_times": ["melt and quench of 2 cells with the learned potential PET-MAD, 64 runs (154 atoms): 2,175 to 4,203 s each on 4 vCPUs (AMD EPYC, Intel Xeon).", "r²SCAN relaxation, 128 runs (154 atoms): 75 to 1,168 s each on 16 vCPUs (AMD EPYC, Intel Xeon).", "HSE06 single point, 4 runs (154 atoms): 345 to 671 s each on 16 vCPUs (AMD EPYC, Intel Xeon)."]}